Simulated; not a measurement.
{"material": "amorphous Mg₀.₇Al₀.₃O₁.₁₅ on GaSb", "family": "amorphous insulators on silicon, germanium and other cubic channels", "design": {"channel": "GaSb", "host": "Mg", "guest": "Al", "share": 0.3, "nitrogen": 0}, "what": "one periodic stack of amorphous Mg₀.₇Al₀.₃O₁.₁₅ and GaSb(001), with two interfaces", "formula": "Al28Ga48Mg65O119Sb40", "method": "A stack is periodic, with two abrupt interfaces on GaSb(001), and has no native oxide, interlayer, hydrogen or fixed charge. Both of the channel's faces end in Ga. The insulator has just enough extra anions to take the electrons of the faces' cut bonds. The insulator was melted and quenched between the faces by the learned potential PET-MAD, with every mass set to 25 u, under restraints that keep the channel whole, its back bonds free of anions, the anions apart and the film unpolarised. Then r²SCAN relaxed it for up to about eight steps at one k-point, with the channel's inner planes held, and lined up the two sides by the potentials at their atoms. The insulator's edges are medians over 6 cells of the glass alone, which PET-MAD quenched and r²SCAN relaxed. They are from PBE0 with 1/ε∞ of exact exchange, in one snapshot of PET-MAD's zero-point and 300 K vibrations. The channel's edges are HSE06's at r²SCAN's lattice, with the valence edge raised as spin–orbit coupling raises r²SCAN's. The code is our DFT code, but for the channel's lattice and spin–orbit shift and the glass's ε∞, which are VASP's.", "check_against_measurements": {"summary": "This method failed its check, against internal photoemission from one group on 12 channels and photoemission from seven groups on silicon. Between channels, a change in the insulator's conduction edge over the channel's valence edge was 0.68 eV off (root mean square), where 0.5 was allowed and predicting no change gives 0.70. A change of insulator was 0.69 eV off for electrons, against 0.64, and 0.87 for holes, against 0.92. Without silica, both were about twice as far off as predicting no change. Against internal photoemission, the conduction edges of insulators other than silica lay 0.5 eV too low on silicon, on average, and 0.5 eV too high on germanium. Barriers for holes were 0.7 eV too high on average, and Al₂O₃'s and HfO₂'s on silicon 0.9 to 2.3 eV too high. Nine of the alloy channels weren't compared, SiGe among them. The channel's gap, which the barrier for electrons subtracts, is unchecked, as are the density, the permittivity and the bonds.", "properties": {}}, "caveats": ["The potential feels no long-range field, and it sets where the ions near the interface end up, and so the interface's dipole. Melting eight pairs again in r²SCAN moved their mean barriers by up to 0.7 eV, and the standard errors leave that out.", "A stack has a gap if r²SCAN gives it over 0.3 eV at its one k-point. The others are averaged in, and the mean is unsound if they are the majority.", "By our own rule, a cell is partly crystallised if its cations' strongest Bragg peak is over half a perfect crystal's. Glassy ones have 0.15 to 0.4 of it, and some lie between.", "The hybrid's gaps of these glasses can miss those of real films by about 2 eV either way. Silica's is 9.9 eV against a measured 8.9 (Afanas'ev and Stesmans, 2000)."], "this_stack": {"electron_barrier_ev": 2.023, "hole_barrier_ev": 3.608, "r2scan_gap_at_one_k_point_ev": 1.158}, "mean_of_all_stacks": {"electron_barrier_ev": 2.157, "hole_barrier_ev": 3.474, "percent_with_a_gap": 90.0}, "partly_crystallised": false, "strongest_bragg_peak_of_the_cations": 0.147, "mean_atom_of_the_channel_faces": {"bonds_to_insulator_anions": 2.0, "bonds_to_insulator_cations": 0.375, "bonds_along_the_face": 0.0, "share_with_under_four_bonds": 0.0}, "largest_force_left_ev_angstrom": 0.05, "quench_ps": 14.4, "structure_from_learned_potential": {"lattice_angstrom": [[12.272, 0.0, 0.0], [0.0, 12.272, 0.0], [0.0, 0.0, 34.039]], "sites_fractional": [["Ga", 0.996, 0.9808, 0.4583], ["Ga", 0.3075, 0.296, 0.4492], ["Ga", 0.0362, 0.5371, 0.4479], ["Ga", 0.2311, 0.7423, 0.4491], ["Ga", 0.5223, 0.0093, 0.4557], ["Ga", 0.7169, 0.2119, 0.4418], ["Ga", 0.5077, 0.4954, 0.4464], ["Ga", 0.7904, 0.7937, 0.4495], ["Sb", 0.1369, 0.3805, 0.4082], ["Sb", 0.3851, 0.1266, 0.4081], ["Sb", 0.1235, 0.8807, 0.4052], ["Sb", 0.3811, 0.6331, 0.4068], ["Sb", 0.6288, 0.3729, 0.4009], ["Sb", 0.8848, 0.1175, 0.4084], ["Sb", 0.6328, 0.8817, 0.4065], ["Sb", 0.8825, 0.6356, 0.4056], ["Ga", 0.0029, 0.2532, 0.3626], ["Ga", 0.2552, 0.0061, 0.3618], ["Ga", 0.0035, 0.7541, 0.3591], ["Ga", 0.2549, 0.5054, 0.3609], ["Ga", 0.4993, 0.2477, 0.359], ["Ga", 0.7552, 0.0043, 0.3603], ["Ga", 0.5052, 0.756, 0.3611], ["Ga", 0.7564, 0.5054, 0.3604], ["Sb", 0.125, 0.125, 0.3155], ["Sb", 0.375, 0.375, 0.3155], ["Sb", 0.125, 0.625, 0.3155], ["Sb", 0.375, 0.875, 0.3155], ["Sb", 0.625, 0.125, 0.3155], ["Sb", 0.875, 0.375, 0.3155], ["Sb", 0.625, 0.625, 0.3155], ["Sb", 0.875, 0.875, 0.3155], ["Ga", 0.0, 0.0, 0.2704], ["Ga", 0.25, 0.25, 0.2704], ["Ga", 0.0, 0.5, 0.2704], ["Ga", 0.25, 0.75, 0.2704], ["Ga", 0.5, 0.0, 0.2704], ["Ga", 0.75, 0.25, 0.2704], ["Ga", 0.5, 0.5, 0.2704], ["Ga", 0.75, 0.75, 0.2704], ["Sb", 0.125, 0.375, 0.2253], ["Sb", 0.375, 0.125, 0.2253], ["Sb", 0.125, 0.875, 0.2253], ["Sb", 0.375, 0.625, 0.2253], ["Sb", 0.625, 0.375, 0.2253], ["Sb", 0.875, 0.125, 0.2253], ["Sb", 0.625, 0.875, 0.2253], ["Sb", 0.875, 0.625, 0.2253], ["Ga", 0.0, 0.25, 0.1803], ["Ga", 0.25, 0.0, 0.1803], ["Ga", 0.0, 0.75, 0.1803], ["Ga", 0.25, 0.5, 0.1803], ["Ga", 0.5, 0.25, 0.1803], ["Ga", 0.75, 0.0, 0.1803], ["Ga", 0.5, 0.75, 0.1803], ["Ga", 0.75, 0.5, 0.1803], ["Sb", 0.125, 0.125, 0.1352], ["Sb", 0.375, 0.375, 0.1352], ["Sb", 0.125, 0.625, 0.1352], ["Sb", 0.375, 0.875, 0.1352], ["Sb", 0.625, 0.125, 0.1352], ["Sb", 0.875, 0.375, 0.1352], ["Sb", 0.625, 0.625, 0.1352], ["Sb", 0.875, 0.875, 0.1352], ["Ga", 0.0035, 0.9935, 0.0886], ["Ga", 0.2445, 0.2593, 0.0885], ["Ga", 0.9976, 0.5034, 0.0858], ["Ga", 0.2443, 0.7569, 0.0877], ["Ga", 0.5022, 0.9925, 0.0891], ["Ga", 0.7494, 0.2521, 0.094], ["Ga", 0.4922, 0.5035, 0.0906], ["Ga", 0.7544, 0.7518, 0.088], ["Sb", 0.1247, 0.3833, 0.0358], ["Sb", 0.3818, 0.1332, 0.0478], ["Sb", 0.1364, 0.8886, 0.0369], ["Sb", 0.372, 0.6317, 0.0424], ["Sb", 0.6187, 0.369, 0.0518], ["Sb", 0.869, 0.1267, 0.0505], ["Sb", 0.6289, 0.8726, 0.0408], ["Sb", 0.8753, 0.6331, 0.0374], ["Ga", 1.0, 0.2249, 0.002], ["Ga", 0.2333, 0.0774, 0.9973], ["Ga", 0.0343, 0.7438, 0.9896], ["Ga", 0.2409, 0.5368, 0.9888], ["Ga", 0.5253, 0.232, 0.0012], ["Ga", 0.7254, 0.0404, 0.0023], ["Ga", 0.5325, 0.7148, 0.9968], ["Ga", 0.7112, 0.51, 0.0068], ["O", 0.6654, 0.4467, 0.7614], ["O", 0.1495, 0.046, 0.8035], ["Mg", 0.5313, 0.2162, 0.7187], ["O", 0.3179, 0.485, 0.9443], ["O", 0.3609, 0.9644, 0.9072], ["Al", 0.6716, 0.0874, 0.7766], ["Mg", 0.9795, 0.8318, 0.7194], ["Al", 0.1038, 0.309, 0.5763], ["O", 0.9506, 0.1678, 0.5168], ["Mg", 0.3886, 0.8966, 0.6241], ["O", 0.4609, 0.5136, 0.6264], ["Mg", 0.0275, 0.6582, 0.5207], ["Mg", 0.4412, 0.4253, 0.525], ["Mg", 0.3355, 0.5861, 0.6744], ["O", 0.9214, 0.4386, 0.7264], ["Mg", 0.3197, 0.4612, 0.5964], ["O", 0.896, 0.6393, 0.8363], ["O", 0.4578, 0.8625, 0.6739], ["Al", 0.2928, 0.3556, 0.7175], ["O", 0.3216, 0.6567, 0.7899], ["O", 0.4411, 0.557, 0.8669], ["O", 0.245, 0.7631, 0.9023], ["Mg", 0.2095, 0.0482, 0.5993], ["O", 0.3567, 0.4222, 0.7568], ["Mg", 0.8374, 0.472, 0.845], ["O", 0.9929, 0.0392, 0.9085], ["O", 0.7925, 0.0184, 0.9546], ["O", 0.1575, 0.1774, 0.5648], ["O", 0.9301, 0.2275, 0.9527], ["O", 0.0524, 0.7279, 0.6224], ["O", 0.5149, 0.9502, 0.5879], ["O", 0.3816, 0.251, 0.7005], ["O", 0.9613, 0.5313, 0.5743], ["Mg", 0.5136, 0.2764, 0.9057], ["O", 0.6089, 0.2161, 0.7691], ["Al", 0.8659, 0.7224, 0.7952], ["Mg", 0.5441, 0.7178, 0.6811], ["O", 0.5816, 0.3406, 0.5337], ["O", 0.1627, 0.8737, 0.75], ["Mg", 0.9529, 0.2996, 0.8056], ["Mg", 0.6484, 0.0624, 0.923], ["Al", 0.2686, 0.0925, 0.8257], ["O", 0.0483, 0.689, 0.7031], ["O", 0.376, 0.9941, 0.8235], ["Mg", 0.941, 0.6622, 0.6579], ["Mg", 0.6854, 0.5546, 0.6374], ["Mg", 0.505, 0.0881, 0.6348], ["O", 0.0763, 0.3596, 0.5288], ["Mg", 0.6798, 0.5849, 0.7907], ["Al", 0.5926, 0.8242, 0.5847], ["O", 0.8104, 0.6505, 0.6211], ["O", 0.6195, 0.1312, 0.9786], ["Mg", 0.8086, 0.0236, 0.685], ["O", 0.2234, 0.6317, 0.633], ["Al", 0.8339, 0.2325, 0.5303], ["O", 0.3605, 0.2636, 0.8928], ["Mg", 0.9834, 0.5773, 0.7433], ["O", 0.7254, 0.866, 0.5797], ["Mg", 0.3843, 0.811, 0.9182], ["Al", 0.4259, 0.6868, 0.757], ["Mg", 0.2317, 0.2914, 0.8606], ["O", 0.5498, 0.7297, 0.546], ["Mg", 0.6907, 0.2798, 0.6515], ["O", 0.366, 0.3302, 0.5666], ["O", 0.6107, 0.1271, 0.4711], ["O", 0.1484, 0.3627, 0.7192], ["Mg", 0.2057, 0.7601, 0.5907], ["Mg", 0.2491, 0.5128, 0.7881], ["Mg", 0.5084, 0.276, 0.5774], ["O", 0.0962, 0.1213, 0.9833], ["Mg", 0.7731, 0.0326, 0.5939], ["O", 0.5492, 0.2386, 0.6279], ["Mg", 0.8187, 0.3282, 0.9334], ["O", 0.6688, 0.5899, 0.6929], ["O", 0.7651, 0.0618, 0.7386], ["O", 0.0843, 0.8963, 0.8594], ["O", 0.7253, 0.7582, 0.4961], ["Al", 0.008, 0.3229, 0.7209], ["O", 0.5714, 0.9821, 0.7799], ["O", 0.0551, 0.072, 0.6297], ["O", 0.2781, 0.7846, 0.5001], ["O", 0.221, 0.0977, 0.876], ["Mg", 0.212, 0.9336, 0.5212], ["Mg", 0.7212, 0.5268, 0.9179], ["O", 0.6905, 0.9489, 0.6539], ["Mg", 0.0303, 0.0619, 0.8441], ["Mg", 0.8058, 0.9426, 0.8317], ["O", 0.8631, 0.8675, 0.8773], ["Al", 0.8497, 0.6277, 0.5728], ["O", 0.5896, 0.7272, 0.624], ["Mg", 0.4909, 0.4716, 0.9521], ["O", 0.888, 0.8873, 0.4762], ["Mg", 0.048, 0.5756, 0.8324], ["O", 0.1082, 0.5833, 0.7791], ["Mg", 0.7972, 0.7291, 0.8692], ["Mg", 0.1901, 0.0329, 0.7502], ["Mg", 0.171, 0.7136, 0.754], ["Al", 0.3581, 0.1136, 0.9074], ["Mg", 0.6108, 0.8239, 0.7763], ["Mg", 0.2888, 0.5213, 0.884], ["Mg", 0.998, 0.8459, 0.5876], ["Al", 0.5583, 0.4786, 0.86], ["O", 0.7411, 0.2733, 0.4904], ["O", 0.5081, 0.1168, 0.8982], ["O", 0.2637, 0.7105, 0.7039], ["O", 0.9368, 0.9896, 0.8028], ["O", 0.1413, 0.3141, 0.909], ["O", 0.587, 0.5778, 0.9824], ["Al", 0.9627, 0.1839, 0.6367], ["O", 0.2811, 0.146, 0.9509], ["Mg", 0.2535, 0.6182, 0.5197], ["O", 0.5084, 0.7753, 0.9487], ["Mg", 0.0665, 0.8946, 0.7993], ["O", 0.8548, 0.7845, 0.6823], ["Mg", 0.8242, 0.8598, 0.5323], ["Mg", 0.4385, 0.6831, 0.8342], ["O", 0.8654, 0.4461, 0.8998], ["Al", 0.9601, 0.4389, 0.5334], ["Mg", 0.2964, 0.3162, 0.9422], ["O", 0.6855, 0.5319, 0.844], ["O", 0.4615, 0.314, 0.9624], ["O", 0.1613, 0.423, 0.602], ["Al", 0.4282, 0.9655, 0.7761], ["Al", 0.9868, 0.8919, 0.898], ["O", 0.2962, 0.222, 0.8116], ["O", 0.1407, 0.9072, 0.5721], ["O", 0.1737, 0.0932, 0.6989], ["O", 0.1397, 0.6391, 0.9685], ["O", 0.7288, 0.1512, 0.5525], ["Al", 0.6488, 0.3363, 0.795], ["O", 0.2506, 0.2256, 0.4903], ["O", 0.1398, 0.6343, 0.4735], ["O", 0.1682, 0.8788, 0.6638], ["O", 0.3168, 0.0295, 0.5487], ["O", 0.3457, 0.0513, 0.6334], ["Mg", 0.4919, 0.9662, 0.8694], ["Mg", 0.0196, 0.0564, 0.5505], ["O", 0.9955, 0.2897, 0.6702], ["Al", 0.5813, 0.9341, 0.6899], ["O", 0.4556, 0.6163, 0.7128], ["O", 0.6913, 0.6842, 0.9063], ["Mg", 0.7513, 0.7122, 0.7155], ["Al", 0.8014, 0.1928, 0.8495], ["Mg", 0.4169, 0.8005, 0.5269], ["Mg", 0.7537, 0.8034, 0.6363], ["O", 0.3022, 0.4295, 0.6712], ["Al", 0.153, 0.7296, 0.6687], ["Mg", 0.2278, 0.9179, 0.8806], ["O", 0.972, 0.2266, 0.7558], ["Al", 0.0946, 0.5733, 0.6048], ["O", 0.6325, 0.9244, 0.8953], ["Mg", 0.9196, 0.4068, 0.6306], ["O", 0.5895, 0.5438, 0.4904], ["O", 0.0221, 0.5205, 0.6477], ["Mg", 0.4575, 0.6419, 0.5896], ["O", 0.1447, 0.6379, 0.5588], ["Mg", 0.7049, 0.432, 0.5197], ["Mg", 0.1179, 0.1576, 0.9249], ["O", 0.5855, 0.4239, 0.9067], ["O", 0.119, 0.5751, 0.8865], ["O", 0.9757, 0.2784, 0.5973], ["Al", 0.0903, 0.0035, 0.6745], ["O", 0.5471, 0.6725, 0.7868], ["O", 0.7337, 0.5775, 0.5476], ["O", 0.3637, 0.7824, 0.5841], ["O", 0.7698, 0.4172, 0.6485], ["O", 0.0942, 0.0198, 0.4969], ["Mg", 0.3856, 0.3487, 0.8084], ["O", 0.967, 0.9887, 0.7031], ["O", 0.6331, 0.8188, 0.7175], ["O", 0.9049, 0.9661, 0.5695], ["O", 0.3738, 0.5561, 0.5482], ["O", 0.9436, 0.193, 0.8472], ["O", 0.4266, 0.8303, 0.7579], ["Mg", 0.4567, 0.3597, 0.6579], ["Mg", 0.3104, 0.1953, 0.5413], ["O", 0.5368, 0.3682, 0.8264], ["Al", 0.1334, 0.6887, 0.9182], ["O", 0.8229, 0.1407, 0.6416], ["O", 0.9792, 0.7772, 0.7738], ["Mg", 0.9194, 0.0763, 0.7558], ["Al", 0.4579, 0.0165, 0.5456], ["Mg", 0.7655, 0.4546, 0.7117], ["O", 0.7725, 0.18, 0.901], ["O", 0.734, 0.0873, 0.8238], ["O", 0.5011, 0.1493, 0.5419], ["Al", 0.6472, 0.6562, 0.5171], ["O", 0.4018, 0.4037, 0.4693], ["O", 0.8153, 0.6319, 0.7588], ["O", 0.2654, 0.4334, 0.8369], ["O", 0.7496, 0.4345, 0.9646], ["Mg", 0.0279, 0.4209, 0.8915], ["O", 0.4815, 0.9381, 0.5028], ["Al", 0.6243, 0.2012, 0.5182], ["Mg", 0.5516, 0.4897, 0.7228], ["O", 0.8395, 0.3714, 0.5425], ["O", 0.3473, 0.0198, 0.7388], ["Mg", 0.1376, 0.4125, 0.6625], ["Mg", 0.3111, 0.8653, 0.7142], ["Al", 0.8783, 0.1073, 0.9298], ["Mg", 0.0996, 0.2096, 0.5037], ["O", 0.774, 0.3155, 0.8217], ["O", 0.9574, 0.5316, 0.4943], ["O", 0.0275, 0.7863, 0.9328], ["O", 0.483, 0.795, 0.8705], ["Mg", 0.3294, 0.1045, 0.6896], ["O", 0.5377, 0.0722, 0.6913], ["O", 0.7493, 0.7999, 0.8089], ["O", 0.5876, 0.354, 0.6932], ["Al", 0.5958, 0.7896, 0.9062], ["O", 0.9918, 0.4284, 0.8333], ["O", 0.9186, 0.7388, 0.5504]]}, "structure_after_r2scan": {"lattice_angstrom": [[12.272, 0.0, 0.0], [0.0, 12.272, 0.0], [0.0, 0.0, 34.039]], "sites_fractional": [["Ga", 0.99, 0.9736, 0.4592], ["Ga", 0.3016, 0.2882, 0.4497], ["Ga", 0.0328, 0.5294, 0.4482], ["Ga", 0.2263, 0.7349, 0.4499], ["Ga", 0.5198, 0.0029, 0.4566], ["Ga", 0.7133, 0.2084, 0.4429], ["Ga", 0.5028, 0.4874, 0.447], ["Ga", 0.7854, 0.7854, 0.45], ["Sb", 0.1365, 0.3776, 0.4079], ["Sb", 0.3836, 0.1222, 0.4087], ["Sb", 0.1212, 0.8762, 0.4062], ["Sb", 0.3797, 0.6297, 0.4079], ["Sb", 0.6271, 0.369, 0.4013], ["Sb", 0.8825, 0.1156, 0.4098], ["Sb", 0.6321, 0.8789, 0.4068], ["Sb", 0.8822, 0.6321, 0.4061], ["Ga", 0.0012, 0.2512, 0.3629], ["Ga", 0.253, 0.0034, 0.3622], ["Ga", 0.0018, 0.7519, 0.3592], ["Ga", 0.254, 0.5043, 0.3609], ["Ga", 0.497, 0.2448, 0.3592], ["Ga", 0.7544, 0.0034, 0.3606], ["Ga", 0.5036, 0.7542, 0.3614], ["Ga", 0.7551, 0.5033, 0.3607], ["Sb", 0.125, 0.125, 0.3155], ["Sb", 0.375, 0.375, 0.3155], ["Sb", 0.125, 0.625, 0.3155], ["Sb", 0.375, 0.875, 0.3155], ["Sb", 0.625, 0.125, 0.3155], ["Sb", 0.875, 0.375, 0.3155], ["Sb", 0.625, 0.625, 0.3155], ["Sb", 0.875, 0.875, 0.3155], ["Ga", 0.0, 0.0, 0.2704], ["Ga", 0.25, 0.25, 0.2704], ["Ga", 0.0, 0.5, 0.2704], ["Ga", 0.25, 0.75, 0.2704], ["Ga", 0.5, 0.0, 0.2704], ["Ga", 0.75, 0.25, 0.2704], ["Ga", 0.5, 0.5, 0.2704], ["Ga", 0.75, 0.75, 0.2704], ["Sb", 0.125, 0.375, 0.2253], ["Sb", 0.375, 0.125, 0.2253], ["Sb", 0.125, 0.875, 0.2253], ["Sb", 0.375, 0.625, 0.2253], ["Sb", 0.625, 0.375, 0.2253], ["Sb", 0.875, 0.125, 0.2253], ["Sb", 0.625, 0.875, 0.2253], ["Sb", 0.875, 0.625, 0.2253], ["Ga", 0.0, 0.25, 0.1803], ["Ga", 0.25, 0.0, 0.1803], ["Ga", 0.0, 0.75, 0.1803], ["Ga", 0.25, 0.5, 0.1803], ["Ga", 0.5, 0.25, 0.1803], ["Ga", 0.75, 0.0, 0.1803], ["Ga", 0.5, 0.75, 0.1803], ["Ga", 0.75, 0.5, 0.1803], ["Sb", 0.125, 0.125, 0.1352], ["Sb", 0.375, 0.375, 0.1352], ["Sb", 0.125, 0.625, 0.1352], ["Sb", 0.375, 0.875, 0.1352], ["Sb", 0.625, 0.125, 0.1352], ["Sb", 0.875, 0.375, 0.1352], ["Sb", 0.625, 0.625, 0.1352], ["Sb", 0.875, 0.875, 0.1352], ["Ga", 0.0038, 0.9927, 0.0888], ["Ga", 0.2446, 0.2582, 0.0888], ["Ga", 0.9966, 0.5028, 0.0857], ["Ga", 0.2449, 0.7558, 0.0879], ["Ga", 0.5025, 0.9905, 0.0897], ["Ga", 0.7494, 0.2519, 0.0946], ["Ga", 0.4911, 0.5031, 0.091], ["Ga", 0.7549, 0.751, 0.0879], ["Sb", 0.1196, 0.3765, 0.0366], ["Sb", 0.377, 0.1266, 0.0494], ["Sb", 0.1318, 0.8817, 0.037], ["Sb", 0.3657, 0.6247, 0.0435], ["Sb", 0.614, 0.3636, 0.0534], ["Sb", 0.8648, 0.1223, 0.0518], ["Sb", 0.6247, 0.8669, 0.0416], ["Sb", 0.8709, 0.6275, 0.0372], ["Ga", 0.9944, 0.218, 0.0025], ["Ga", 0.2267, 0.064, 0.0001], ["Ga", 0.0288, 0.7336, 0.9909], ["Ga", 0.2339, 0.5256, 0.9907], ["Ga", 0.52, 0.2239, 0.0036], ["Ga", 0.7216, 0.0336, 0.0044], ["Ga", 0.5261, 0.7049, 0.9997], ["Ga", 0.7065, 0.5019, 0.0077], ["O", 0.658, 0.4328, 0.7633], ["O", 0.1431, 0.0293, 0.8059], ["Mg", 0.514, 0.2024, 0.7217], ["O", 0.3107, 0.4737, 0.9468], ["O", 0.3526, 0.9483, 0.91], ["Al", 0.6622, 0.0712, 0.7778], ["Mg", 0.9764, 0.816, 0.7214], ["Al", 0.0966, 0.2962, 0.5792], ["O", 0.945, 0.1593, 0.5171], ["Mg", 0.3819, 0.8831, 0.6253], ["O", 0.4397, 0.5066, 0.6278], ["Mg", 0.0225, 0.6423, 0.5225], ["Mg", 0.4374, 0.4161, 0.5247], ["Mg", 0.3342, 0.573, 0.6744], ["O", 0.9188, 0.4261, 0.7293], ["Mg", 0.3101, 0.4542, 0.5931], ["O", 0.8854, 0.6222, 0.8379], ["O", 0.4466, 0.8468, 0.6761], ["Al", 0.2779, 0.3386, 0.7204], ["O", 0.3141, 0.6399, 0.7925], ["O", 0.4339, 0.5421, 0.8701], ["O", 0.239, 0.7452, 0.9031], ["Mg", 0.2035, 0.0357, 0.6001], ["O", 0.3374, 0.4021, 0.7608], ["Mg", 0.8299, 0.4546, 0.8466], ["O", 0.9872, 0.0246, 0.9115], ["O", 0.787, 0.0078, 0.957], ["O", 0.1514, 0.1659, 0.5659], ["O", 0.9207, 0.2157, 0.9543], ["O", 0.0438, 0.7159, 0.6229], ["O", 0.5075, 0.9361, 0.5882], ["O", 0.3647, 0.2337, 0.7032], ["O", 0.9588, 0.5278, 0.5725], ["Mg", 0.5056, 0.2608, 0.9094], ["O", 0.6004, 0.2008, 0.7705], ["Al", 0.8551, 0.7029, 0.7964], ["Mg", 0.5379, 0.7051, 0.683], ["O", 0.5767, 0.3316, 0.5355], ["O", 0.1526, 0.8546, 0.7526], ["Mg", 0.9477, 0.2829, 0.8085], ["Mg", 0.6428, 0.0487, 0.9252], ["Al", 0.2609, 0.0767, 0.8281], ["O", 0.0411, 0.6717, 0.7041], ["O", 0.3649, 0.9744, 0.827], ["Mg", 0.9335, 0.651, 0.6588], ["Mg", 0.6851, 0.5502, 0.6393], ["Mg", 0.4989, 0.0754, 0.6365], ["O", 0.0702, 0.3486, 0.5319], ["Mg", 0.6691, 0.5693, 0.794], ["Al", 0.5885, 0.8126, 0.586], ["O", 0.8065, 0.6431, 0.6213], ["O", 0.6161, 0.1248, 0.9814], ["Mg", 0.7997, 0.0012, 0.6857], ["O", 0.2104, 0.6131, 0.6361], ["Al", 0.8283, 0.2234, 0.5309], ["O", 0.3533, 0.248, 0.8963], ["Mg", 0.9834, 0.5642, 0.7447], ["O", 0.7212, 0.8557, 0.5812], ["Mg", 0.3766, 0.7951, 0.9205], ["Al", 0.4185, 0.67, 0.7593], ["Mg", 0.2251, 0.2752, 0.8639], ["O", 0.545, 0.7197, 0.5473], ["Mg", 0.6648, 0.285, 0.656], ["O", 0.3588, 0.3209, 0.566], ["O", 0.6071, 0.1219, 0.4716], ["O", 0.1335, 0.3449, 0.7171], ["Mg", 0.1976, 0.7489, 0.5926], ["Mg", 0.2401, 0.4963, 0.7922], ["Mg", 0.4994, 0.2657, 0.5783], ["O", 0.0907, 0.1132, 0.9864], ["Mg", 0.7714, 0.021, 0.5916], ["O", 0.5341, 0.2291, 0.6298], ["Mg", 0.8073, 0.314, 0.9347], ["O", 0.6637, 0.5818, 0.6949], ["O", 0.7556, 0.0427, 0.7399], ["O", 0.0776, 0.8802, 0.8613], ["O", 0.7182, 0.7494, 0.4963], ["Al", 0.9955, 0.3034, 0.7225], ["O", 0.5608, 0.9673, 0.7832], ["O", 0.0537, 0.0548, 0.6311], ["O", 0.2739, 0.7761, 0.5011], ["O", 0.2148, 0.0828, 0.8786], ["Mg", 0.2064, 0.9226, 0.5219], ["Mg", 0.7153, 0.5128, 0.9173], ["O", 0.6745, 0.9295, 0.6572], ["Mg", 0.0221, 0.0468, 0.8445], ["Mg", 0.8009, 0.9271, 0.8314], ["O", 0.8571, 0.8551, 0.8782], ["Al", 0.8445, 0.6196, 0.573], ["O", 0.5845, 0.7131, 0.6252], ["Mg", 0.4846, 0.4612, 0.9538], ["O", 0.8807, 0.8809, 0.4763], ["Mg", 0.038, 0.5605, 0.8349], ["O", 0.102, 0.5702, 0.7824], ["Mg", 0.7889, 0.7174, 0.8705], ["Mg", 0.181, 0.0139, 0.7522], ["Mg", 0.1735, 0.6964, 0.7573], ["Al", 0.3505, 0.0976, 0.91], ["Mg", 0.599, 0.8087, 0.7793], ["Mg", 0.2809, 0.5085, 0.8869], ["Mg", 0.9919, 0.8356, 0.5873], ["Al", 0.5496, 0.462, 0.862], ["O", 0.736, 0.2685, 0.4917], ["O", 0.5006, 0.1012, 0.9021], ["O", 0.2581, 0.693, 0.7063], ["O", 0.9306, 0.9745, 0.8032], ["O", 0.1344, 0.2988, 0.9126], ["O", 0.5784, 0.5671, 0.986], ["Al", 0.9535, 0.1598, 0.6384], ["O", 0.2761, 0.1302, 0.9541], ["Mg", 0.2496, 0.6125, 0.5199], ["O", 0.5011, 0.7615, 0.9514], ["Mg", 0.0564, 0.8757, 0.801], ["O", 0.8476, 0.7731, 0.6841], ["Mg", 0.8188, 0.8495, 0.532], ["Mg", 0.43, 0.6678, 0.8369], ["O", 0.8579, 0.4309, 0.9015], ["Al", 0.9543, 0.4281, 0.5344], ["Mg", 0.2887, 0.3024, 0.9448], ["O", 0.6777, 0.5164, 0.8475], ["O", 0.4534, 0.3048, 0.9655], ["O", 0.1558, 0.4113, 0.6042], ["Al", 0.4179, 0.9479, 0.7792], ["Al", 0.9801, 0.8789, 0.8997], ["O", 0.2901, 0.206, 0.8152], ["O", 0.1362, 0.8946, 0.5729], ["O", 0.1673, 0.0738, 0.7011], ["O", 0.1345, 0.63, 0.9709], ["O", 0.7241, 0.1407, 0.5523], ["Al", 0.6404, 0.3206, 0.7961], ["O", 0.2439, 0.2179, 0.4907], ["O", 0.1344, 0.627, 0.4743], ["O", 0.1645, 0.8609, 0.6663], ["O", 0.312, 0.019, 0.549], ["O", 0.3392, 0.037, 0.6345], ["Mg", 0.4855, 0.9507, 0.8723], ["Mg", 0.0152, 0.0463, 0.5498], ["O", 0.9567, 0.2579, 0.676], ["Al", 0.5685, 0.9205, 0.6928], ["O", 0.4505, 0.6024, 0.715], ["O", 0.6869, 0.6718, 0.9093], ["Mg", 0.7434, 0.7059, 0.7182], ["Al", 0.792, 0.1768, 0.8508], ["Mg", 0.4124, 0.7922, 0.5283], ["Mg", 0.7471, 0.7929, 0.6376], ["O", 0.2958, 0.42, 0.6771], ["Al", 0.1474, 0.7131, 0.6709], ["Mg", 0.2248, 0.901, 0.8797], ["O", 0.9661, 0.2103, 0.7595], ["Al", 0.0835, 0.5617, 0.6052], ["O", 0.6248, 0.9097, 0.8992], ["Mg", 0.9093, 0.3808, 0.639], ["O", 0.5829, 0.5338, 0.4916], ["O", 0.0082, 0.5051, 0.6478], ["Mg", 0.4511, 0.6313, 0.5902], ["O", 0.1429, 0.6256, 0.5601], ["Mg", 0.7004, 0.4226, 0.521], ["Mg", 0.1128, 0.1407, 0.9269], ["O", 0.5778, 0.4077, 0.9088], ["O", 0.1087, 0.5601, 0.8894], ["O", 0.9727, 0.2636, 0.6022], ["Al", 0.0853, 0.9859, 0.6757], ["O", 0.5377, 0.656, 0.79], ["O", 0.7282, 0.5689, 0.5482], ["O", 0.3555, 0.7684, 0.5858], ["O", 0.7582, 0.4097, 0.6525], ["O", 0.0895, 0.0093, 0.4977], ["Mg", 0.3764, 0.3331, 0.811], ["O", 0.962, 0.9718, 0.7045], ["O", 0.6212, 0.8063, 0.7212], ["O", 0.9015, 0.9545, 0.5675], ["O", 0.3697, 0.5472, 0.5474], ["O", 0.9343, 0.1761, 0.8502], ["O", 0.4173, 0.8131, 0.761], ["Mg", 0.4349, 0.3453, 0.6603], ["Mg", 0.3025, 0.185, 0.5415], ["O", 0.5288, 0.3547, 0.8275], ["Al", 0.1257, 0.6751, 0.9198], ["O", 0.8211, 0.1028, 0.6393], ["O", 0.9669, 0.7591, 0.7752], ["Mg", 0.9107, 0.061, 0.7559], ["Al", 0.4529, 0.0067, 0.5462], ["Mg", 0.7675, 0.4596, 0.7183], ["O", 0.7635, 0.1655, 0.9026], ["O", 0.7261, 0.0711, 0.825], ["O", 0.4972, 0.1391, 0.5429], ["Al", 0.6412, 0.6467, 0.5176], ["O", 0.3978, 0.3944, 0.4694], ["O", 0.8033, 0.6128, 0.7599], ["O", 0.2574, 0.418, 0.8411], ["O", 0.7413, 0.4239, 0.9658], ["Mg", 0.0205, 0.4046, 0.8938], ["O", 0.4786, 0.9296, 0.5032], ["Al", 0.6191, 0.1932, 0.5191], ["Mg", 0.5488, 0.479, 0.7229], ["O", 0.8347, 0.3609, 0.5452], ["O", 0.3384, 0.0023, 0.7419], ["Mg", 0.1391, 0.4217, 0.6646], ["Mg", 0.3046, 0.8484, 0.7152], ["Al", 0.8718, 0.0949, 0.9309], ["Mg", 0.0933, 0.2037, 0.5046], ["O", 0.7646, 0.3002, 0.8235], ["O", 0.9535, 0.5168, 0.4941], ["O", 0.0214, 0.7741, 0.9349], ["O", 0.4766, 0.7794, 0.8732], ["Mg", 0.3224, 0.0855, 0.6915], ["O", 0.5231, 0.0587, 0.6936], ["O", 0.7401, 0.7822, 0.8107], ["O", 0.5634, 0.3414, 0.6958], ["Al", 0.5889, 0.775, 0.909], ["O", 0.9851, 0.4122, 0.8359], ["O", 0.9137, 0.7295, 0.55]]}, "definitions": "The barrier for holes is the channel's valence edge less the insulator's, and that for electrons is the insulator's conduction edge less the channel's. By our own rule, the glass's valence edge passes over one filled level for every 20 anions, which in oxides usually puts it 0.2 to 0.7 eV under the highest, and with nitrogen can put it further. Its conduction edge passes over up to as many empty levels that are spread over fewer than ten atoms.", "run_times": ["r²SCAN and HSE06 on the channel's crystal in our DFT code (8 atoms): 64 s on 16 vCPUs (AMD EPYC).", "melt, quench and vibrations of the glass with PET-MAD, 6 runs (129 atoms): 3,215 to 3,412 s each on 4 vCPUs (AMD EPYC).", "r²SCAN relaxation of the glass in our DFT code, 6 runs (129 atoms): 93 to 545 s each on 16 vCPUs (AMD EPYC, Intel Xeon).", "levels of the glass in our DFT code, once with HSE06 and twice with dielectric-dependent PBE0, 6 runs (129 atoms): 276 to 616 s each on 16 vCPUs (AMD EPYC, Intel Xeon).", "melt and quench of the insulator on the channel with PET-MAD, 10 runs (300 atoms): 739 to 4,702 s each on 16 vCPUs (AMD EPYC, Intel Xeon).", "r²SCAN relaxation of the stack in our DFT code, 10 runs (300 atoms): 283 to 785 s each on 16 vCPUs (AMD EPYC, Intel Xeon)."]}